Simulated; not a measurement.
{"formula": "MnP3", "space_group": "Pnma", "property": "band gap", "method": {"name": "HSE06, without phonons or spin–orbit coupling", "program": "dft", "known_error": "In our tests HSE06 closed several narrow gaps, of up to 0.3 eV, and an optical one of 0.75 eV. A zero can also be false where the real crystal has a lower symmetry."}, "notes": ["The run keeps the crystal's symmetry, so it could miss a gap that needs orbitals or charges to order.", "The remaining notes are on the crystal's structure and ground state.", "r²SCAN can give a metal moments that are too large, or that the real one lacks, and can choose the wrong order."], "caution": "The crystal's structure or ground state is in some doubt; see the notes after the results.", "structure": {"cell": {"a": 14.924, "b": 3.228, "c": 4.881}, "sites": [["Mn", "4c", 0.1516, 0.25, 0.1592], ["P", "4c", 0.0145, 0.25, 0.348], ["P", "4c", 0.2946, 0.25, 0.9728], ["P", "4c", 0.3799, 0.25, 0.3457]], "relaxed_in": "r²SCAN", "starting_structure": "a guess, made by putting other elements into another crystal's structure, and relaxing or resizing it with learned potentials"}, "values": {"band_gap_eV": 0.0}, "ground_state": {"method": "r²SCAN", "program": "dft", "energy_above_hull_meV_per_atom": 34, "band_gap_eV": 0.0, "magnetic_order": "antiferromagnetic"}, "notes_on_the_results": {"notes": ["The remaining notes are on the crystal's structure and ground state.", "Learned potentials relaxed some other structures of this formula and put them higher, and DFT didn't calculate them, so one may still be lower."]}, "run_times": {"this_property": ["HSE06 single point with band energies (16 atoms, 70 k-points, bands at 12 k-points, spin-polarised): 1.7 min on 16 vCPUs (AMD EPYC).", "HSE06 single point (16 atoms, 70 k-points, spin-polarised): 61 s on 16 vCPUs (AMD EPYC).", "Together these used 43 vCPU-minutes."]}}